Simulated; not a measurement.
{"formula": "Cs2BaCd2O4", "space_group": "C2/m", "property": "spin–orbit splittings at the band edges", "method": {"name": "r²SCAN with spin–orbit coupling", "program": "dft", "known_error": "In our tests on 11 semiconductors with no atom heavier than tellurium, r²SCAN's split-off energies were typically 5% under the measured ones (in Carrier and Wei, arXiv:cond-mat/0403409), while its gaps are usually too narrow, and its spin splittings have had only one test against measurement (Sakano et al., arXiv:1205.3005)."}, "notes": ["The bands, and so the gap, were made self-consistent with spin–orbit coupling, with no atom moved.", "The crystal has an inversion, which with time reversal keeps every level twofold, so no band's spins are split.", "Coordinates of k are in the reciprocal axes of the conventional cell.", "The remaining notes are on the crystal's structure and ground state.", "The gap of an oxide of Zn, Cd, In or tetravalent Sn in r²SCAN is often half the real one."], "structure": {"cell": {"a": 13.685, "b": 3.98, "c": 9.909, "beta": 130.98}, "sites": [["Cs", "4i", 0.1662, 0, 0.7687], ["Ba", "2a", 0, 0, 0], ["Cd", "4i", 0.3653, 0, 0.6312], ["O", "4i", 0.2199, 0, 0.3462], ["O", "4i", 0.4428, 0, 0.125]], "relaxed_in": "r²SCAN", "starting_structure": "a guess, made by putting other elements into another crystal's structure, and relaxing or resizing it with learned potentials"}, "values": {"r²SCAN_gap_without_the_coupling_eV": 1.93, "r²SCAN_gap_with_the_coupling_eV": 1.92, "valence_top_at": "near k = (0.63, 0.47, −0.06)", "conduction_bottom_at": "Γ", "valence_spin_splitting_meV": 0, "valence_spin_splitting_coefficient_α_eV_Å": 0, "conduction_spin_splitting_meV": 0, "conduction_spin_splitting_coefficient_α_eV_Å": 0}, "ground_state": {"method": "r²SCAN", "program": "dft", "energy_above_hull_meV_per_atom": 0, "magnetic_order": "none"}, "notes_on_the_results": {"notes": ["Without the coupling, neither edge is a threefold level that lies clear of the other bands, so no split-off energy is given."]}, "run_times": {"this_property": ["r²SCAN+SOC single point with band energies (9 atoms, 48 k-points, with a search for the band edges over many further k-points): 16 s on 16 vCPUs (Intel Xeon)."]}}